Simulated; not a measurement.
{"material": "amorphous Si₁O₁.₂₂N₀.₅₂ on monolayer MoSe₂", "family": "amorphous insulators on monolayer channels", "design": {"channel": "MoSe2", "host": "Si", "guest": "Si", "share": 0.4, "nitrogen": 0.3}, "what": "one periodic stack of amorphous Si₁O₁.₂₂N₀.₅₂ and monolayer MoSe₂, with two interfaces", "formula": "Mo12H8N28O66Se24Si52", "method": "A stack is periodic, with one perfect trigonal prismatic sheet of 12 formula units between the two faces of a film of the insulator. The film was melted and quenched alone by the learned potential PET-MAD, with every mass set to 25 u, and four hydrogens on each face, which extra anions balance (two H₂O in an oxide). Restraints kept it within 21 Å, the anions apart, and each hydrogen on an anion near its face. That potential, with D3's dispersion, laid the sheet on the film and set the stack's height. Then r²SCAN+rVV10 relaxed its atoms for up to about eight steps at Γ, and r²SCAN at one other k-point lined up the sheet and the film's middle by the potentials at their atoms. The insulator's edges are medians over 6 cells of the glass alone, which PET-MAD quenched and r²SCAN relaxed. They are from PBE0 with 1/ε∞ of exact exchange, in one snapshot of PET-MAD's zero-point and 300 K vibrations. The sheet is cut from the 2H crystal, as r²SCAN+rVV10 relaxes that. Its edges are the free sheet's in HSE06, each moved as spin–orbit coupling moves r²SCAN's. The code is our DFT code, but for the crystal, the spin–orbit shifts and the glass's ε∞, which are VASP's.", "check_against_measurements": {"summary": "This method failed its check, against 20 barriers for holes by photoemission on MoS₂ and WS₂ of one or more layers. A change of insulator was 1.31 eV off (root mean square), where 0.5 was allowed and predicting no change gives 1.28. The values were 1.0 eV off, and the worst, one each of TiO₂ and ZnO, 2.5 eV. Three changes of channel on silica were 0.95 eV off, against 0.57. Six conduction edges by internal photoemission were from 0.4 eV too low to 1.4 eV too high. These figures are from before hydrogen was tethered to the anions in the melt. The channel's gap, which the barrier for electrons subtracts, is unchecked, as are the density, the permittivity and the bonds.", "properties": {}}, "caveats": ["The barriers rest on the dipoles of the film's faces, which the potential and the assumed amount of hydrogen set, and the standard errors leave that out. The potential feels no long-range field, and nothing keeps a film unpolarised. So a stack's barriers are for the film's middle, between faces whose own can differ by 2 eV. An insulator that is grown on a sheet may meet it quite differently, and its screening of the sheet's gap isn't included.", "A stack has a gap if r²SCAN gives it over 0.3 eV at its one k-point. The others are averaged in, and the mean is unsound if they are the majority.", "By our own rule, a cell is partly crystallised if its cations' strongest Bragg peak is over half a perfect crystal's. Glassy ones have 0.15 to 0.4 of it, and some lie between.", "The hybrid's gaps of these glasses can miss those of real films by about 2 eV either way. Silica's is 9.9 eV against a measured 8.9 (Afanas'ev and Stesmans, 2000).", "The quick quench leaves defects in some films, such as molecules of water, or silicon with under four anions."], "this_stack": {"electron_barrier_ev": 2.973, "hole_barrier_ev": 1.805, "r2scan_gap_at_one_k_point_ev": 0.033}, "mean_of_all_stacks": {"electron_barrier_ev": 2.348, "hole_barrier_ev": 2.429, "percent_with_a_gap": 68.75}, "partly_crystallised": false, "strongest_bragg_peak_of_the_cations": 0.297, "closest_pair_across_without_hydrogen": {"atoms": "Se–Si", "angstrom": 2.51}, "hydrogens_on_no_anion": 0, "oxygens_with_two_or_more_hydrogens": 0, "silicons_with_under_four_anions": 4, "quench_ps": 14.4, "structure_from_learned_potential": {"lattice_angstrom": [[11.46, 0.0, 0.0], [-5.73, 9.924, 0.0], [0.0, 0.0, 28.583]], "sites_fractional": [["Mo", 0.1613, 0.6584, 0.054], ["Se", 0.8272, 0.3249, 0.9957], ["Se", 0.8285, 0.3259, 0.1118], ["Mo", 0.3272, 0.9912, 0.0546], ["Se", 0.9953, 0.6587, 0.9959], ["Se", 0.9943, 0.6582, 0.1118], ["Mo", 0.1608, 0.1564, 0.0537], ["Se", 0.827, 0.8229, 0.9964], ["Se", 0.8278, 0.8255, 0.1121], ["Mo", 0.3284, 0.4911, 0.0551], ["Se", 0.9951, 0.158, 0.9963], ["Se", 0.9923, 0.1576, 0.1099], ["Mo", 0.4943, 0.8257, 0.0539], ["Se", 0.1632, 0.4923, 0.9962], ["Se", 0.1603, 0.4912, 0.112], ["Mo", 0.495, 0.3244, 0.0546], ["Se", 0.1617, 0.9908, 0.9959], ["Se", 0.16, 0.9915, 0.1123], ["Mo", 0.6609, 0.6576, 0.055], ["Se", 0.3285, 0.3247, 0.9966], ["Se", 0.3284, 0.3235, 0.112], ["Mo", 0.8261, 0.9899, 0.0535], ["Se", 0.4943, 0.6572, 0.9973], ["Se", 0.4947, 0.6586, 0.1128], ["Mo", 0.6613, 0.1582, 0.0542], ["Se", 0.3276, 0.8256, 0.9962], ["Se", 0.3278, 0.8243, 0.1121], ["Mo", 0.8287, 0.4919, 0.0538], ["Se", 0.4937, 0.1569, 0.9972], ["Se", 0.4953, 0.1583, 0.1125], ["Mo", 0.9948, 0.825, 0.0541], ["Se", 0.6605, 0.4912, 0.9965], ["Se", 0.662, 0.4913, 0.1122], ["Mo", 0.9944, 0.3259, 0.0534], ["Se", 0.6603, 0.9916, 0.9957], ["Se", 0.6609, 0.991, 0.1119], ["O", 0.335, 0.4075, 0.4145], ["O", 0.739, 0.8781, 0.6557], ["O", 0.3454, 0.2483, 0.3498], ["Si", 0.7768, 0.1008, 0.2971], ["O", 0.1953, 0.668, 0.3974], ["O", 0.093, 0.5262, 0.6577], ["O", 0.6034, 0.8473, 0.5778], ["N", 0.3916, 0.8619, 0.4609], ["N", 0.1009, 0.6953, 0.3135], ["O", 0.545, 0.7683, 0.7131], ["Si", 0.9514, 0.4143, 0.7789], ["Si", 0.2951, 0.8653, 0.5097], ["O", 0.5754, 0.1288, 0.4561], ["O", 0.2942, 0.8912, 0.8021], ["Si", 0.3239, 0.8557, 0.6236], ["N", 0.6675, 0.3017, 0.3793], ["O", 0.9357, 0.5433, 0.5969], ["Si", 0.3241, 0.1391, 0.3088], ["Si", 0.7085, 0.8231, 0.7109], ["O", 0.9239, 0.5432, 0.3781], ["O", 0.2721, 0.1568, 0.4342], ["Si", 0.2213, 0.8525, 0.8559], ["O", 0.8328, 0.3169, 0.7407], ["O", 0.6457, 0.9735, 0.4135], ["O", 0.5719, 0.4726, 0.2328], ["O", 0.5348, 0.6319, 0.6385], ["Si", 0.22, 0.2798, 0.2486], ["N", 0.2974, 0.1826, 0.8333], ["Si", 0.4704, 0.4751, 0.1943], ["N", 0.2802, 0.403, 0.5064], ["Si", 0.1821, 0.4583, 0.7992], ["O", 0.2193, 0.1759, 0.7408], ["N", 0.8079, 0.1085, 0.8016], ["Si", 0.5104, 0.0575, 0.7029], ["O", 0.7311, 0.4759, 0.7256], ["O", 0.58, 0.2172, 0.7058], ["Si", 0.7342, 0.3443, 0.7072], ["Si", 0.4436, 0.7638, 0.5746], ["O", 0.2893, 0.0016, 0.5032], ["O", 0.4653, 0.6725, 0.8867], ["Si", 0.73, 0.6616, 0.5399], ["O", 0.8562, 0.2793, 0.5848], ["Si", 0.5637, 0.983, 0.4581], ["O", 0.2961, 0.9912, 0.8874], ["N", 0.0572, 0.7808, 0.8503], ["O", 0.298, 0.6056, 0.817], ["N", 0.0815, 0.1677, 0.2168], ["Si", 0.3468, 0.7342, 0.4193], ["Si", 0.13, 0.1787, 0.6982], ["Si", 0.2652, 0.2551, 0.3943], ["O", 0.3181, 0.5708, 0.6976], ["N", 0.1035, 0.4699, 0.7492], ["O", 0.6481, 0.972, 0.501], ["Si", 0.0317, 0.6197, 0.6415], ["Si", 0.0908, 0.5886, 0.3537], ["O", 0.255, 0.3709, 0.7948], ["N", 0.021, 0.3629, 0.8251], ["N", 0.7561, 0.9046, 0.7611], ["O", 0.7152, 0.2, 0.2941], ["O", 0.3626, 0.6245, 0.4499], ["O", 0.8374, 0.2974, 0.4416], ["Si", 0.9058, 0.0556, 0.768], ["O", 0.8555, 0.6449, 0.5215], ["Si", 0.1362, 0.2613, 0.5235], ["N", 0.737, 0.6825, 0.29], ["Si", 0.7167, 0.9181, 0.5377], ["Si", 0.0672, 0.2954, 0.3371], ["O", 0.7485, 0.5936, 0.3866], ["O", 0.1651, 0.3268, 0.2925], ["O", 0.9549, 0.6502, 0.6832], ["O", 0.3923, 0.7452, 0.6313], ["Si", 0.7815, 0.7402, 0.3415], ["O", 0.8098, 0.0661, 0.2461], ["N", 0.5717, 0.5196, 0.5309], ["O", 0.2926, 0.7677, 0.8773], ["N", 0.3657, 0.8549, 0.5629], ["N", 0.4925, 0.262, 0.9025], ["O", 0.3226, 0.4159, 0.2188], ["Si", 0.8015, 0.3849, 0.5971], ["N", 0.0879, 0.2527, 0.5804], ["Si", 0.702, 0.7232, 0.6404], ["N", 0.1997, 0.9869, 0.3165], ["O", 0.8411, 0.0419, 0.5628], ["Si", 0.9281, 0.2057, 0.5628], ["Si", 0.9763, 0.3684, 0.4717], ["O", 0.1173, 0.2316, 0.3782], ["Si", 0.9483, 0.1963, 0.8369], ["N", 0.9132, 0.5205, 0.8024], ["Si", 0.6863, 0.2773, 0.4379], ["O", 0.1819, 0.1464, 0.6481], ["Si", 0.5916, 0.3736, 0.5213], ["Si", 0.2078, 0.2093, 0.7967], ["Si", 0.7137, 0.5446, 0.2632], ["N", 0.7457, 0.7001, 0.6956], ["O", 0.7044, 0.8009, 0.3716], ["N", 0.9862, 0.2533, 0.5058], ["O", 0.9715, 0.0875, 0.7152], ["N", 0.9514, 0.8015, 0.3585], ["Si", 0.3911, 0.1402, 0.862], ["O", 0.9273, 0.1623, 0.8928], ["Si", 0.9687, 0.6784, 0.8092], ["O", 0.7434, 0.8006, 0.5173], ["O", 0.9134, 0.179, 0.3282], ["Si", 0.6588, 0.967, 0.7868], ["O", 0.3047, 0.2068, 0.2611], ["O", 0.3999, 0.6201, 0.5533], ["Si", 0.2008, 0.2858, 0.6225], ["O", 0.4324, 0.2587, 0.5114], ["O", 0.8285, 0.5655, 0.2245], ["Si", 0.4486, 0.6758, 0.672], ["N", 0.153, 0.3277, 0.6745], ["N", 0.6753, 0.3576, 0.5641], ["O", 0.7649, 0.6964, 0.5954], ["Si", 0.628, 0.2559, 0.319], ["N", 0.0332, 0.1249, 0.8079], ["O", 0.6608, 0.9635, 0.322], ["O", 0.9717, 0.4976, 0.4949], ["O", 0.1627, 0.7665, 0.6278], ["N", 0.7015, 0.4277, 0.3053], ["Si", 0.2931, 0.1404, 0.4899], ["Si", 0.0951, 0.8331, 0.3249], ["Si", 0.1565, 0.4677, 0.6951], ["Si", 0.8368, 0.6356, 0.7189], ["O", 0.5013, 0.1153, 0.8309], ["Si", 0.9844, 0.644, 0.4987], ["O", 0.9832, 0.7124, 0.4477], ["Si", 0.4081, 0.4813, 0.5477], ["Si", 0.7533, 0.4624, 0.3609], ["O", 0.1606, 0.1351, 0.5132], ["N", 0.5242, 0.8799, 0.8253], ["O", 0.3462, 0.3875, 0.5956], ["O", 0.452, 0.7763, 0.375], ["Si", 0.9174, 0.681, 0.3983], ["N", 0.4115, 0.9764, 0.6605], ["Si", 0.3964, 0.7312, 0.8507], ["O", 0.9051, 0.7253, 0.7661], ["O", 0.7805, 0.3624, 0.6537], ["O", 0.4746, 0.1559, 0.3059], ["N", 0.5493, 0.0035, 0.7518], ["O", 0.0735, 0.4411, 0.3456], ["Si", 0.272, 0.4639, 0.453], ["O", 0.1163, 0.4257, 0.4418], ["Si", 0.6147, 0.8757, 0.369], ["Si", 0.4563, 0.977, 0.8029], ["O", 0.6646, 0.3842, 0.4686], ["O", 0.1388, 0.7443, 0.5142], ["H", 0.0492, 0.2095, 0.1926], ["H", 0.9035, 0.0901, 0.2399], ["H", 0.0911, 0.094, 0.2009], ["H", 0.918, 0.6026, 0.2373], ["H", 0.9341, 0.0844, 0.9009], ["H", 0.5471, 0.7393, 0.9013], ["H", 0.5909, 0.2884, 0.9019], ["H", 0.4858, 0.3465, 0.8997]]}, "structure_after_r2scan": {"lattice_angstrom": [[11.46, 0.0, 0.0], [-5.73, 9.924, 0.0], [0.0, 0.0, 28.583]], "sites_fractional": [["Mo", 0.146, 0.574, 0.0575], ["Se", 0.8115, 0.2416, 0.9992], ["Se", 0.8117, 0.2392, 0.1159], ["Mo", 0.3105, 0.9069, 0.0575], ["Se", 0.978, 0.5727, 0.9996], ["Se", 0.9797, 0.5739, 0.1159], ["Mo", 0.1445, 0.072, 0.0573], ["Se", 0.8089, 0.7359, 0.9996], ["Se", 0.8132, 0.742, 0.1164], ["Mo", 0.3109, 0.4052, 0.06], ["Se", 0.9774, 0.0713, 0.9992], ["Se", 0.9738, 0.0692, 0.1138], ["Mo", 0.4771, 0.7422, 0.0573], ["Se", 0.1471, 0.4065, 0.9998], ["Se", 0.141, 0.4059, 0.1159], ["Mo", 0.478, 0.2404, 0.0589], ["Se", 0.1434, 0.9057, 0.9991], ["Se", 0.1442, 0.9061, 0.1159], ["Mo", 0.6454, 0.5724, 0.0597], ["Se", 0.3122, 0.2412, 0.0005], ["Se", 0.3137, 0.2398, 0.1181], ["Mo", 0.8076, 0.9033, 0.0567], ["Se", 0.4776, 0.5714, 0.0015], ["Se", 0.4796, 0.5733, 0.1179], ["Mo", 0.6448, 0.0742, 0.0573], ["Se", 0.3115, 0.741, 0.9989], ["Se", 0.3107, 0.7413, 0.1158], ["Mo", 0.8119, 0.4067, 0.0582], ["Se", 0.4774, 0.075, 0.9995], ["Se", 0.4781, 0.0719, 0.116], ["Mo", 0.9775, 0.7395, 0.0578], ["Se", 0.6444, 0.407, 0.0009], ["Se", 0.6441, 0.4049, 0.1178], ["Mo", 0.9774, 0.2396, 0.057], ["Se", 0.6421, 0.9064, 0.9986], ["Se", 0.6446, 0.9078, 0.1154], ["O", 0.3408, 0.4286, 0.4132], ["O", 0.748, 0.8998, 0.6553], ["O", 0.356, 0.272, 0.3484], ["Si", 0.7818, 0.1243, 0.2966], ["O", 0.1987, 0.6895, 0.3977], ["O", 0.0955, 0.5457, 0.6576], ["O", 0.6078, 0.8709, 0.5789], ["N", 0.397, 0.8823, 0.4607], ["N", 0.1122, 0.7232, 0.3135], ["O", 0.5509, 0.793, 0.7117], ["Si", 0.9562, 0.4312, 0.7778], ["Si", 0.2988, 0.8864, 0.5089], ["O", 0.5812, 0.1473, 0.4515], ["O", 0.2946, 0.9068, 0.8025], ["Si", 0.3261, 0.8748, 0.6232], ["N", 0.6743, 0.3234, 0.376], ["O", 0.9397, 0.5629, 0.5957], ["Si", 0.3312, 0.1631, 0.307], ["Si", 0.7135, 0.844, 0.7103], ["O", 0.9282, 0.5648, 0.3749], ["O", 0.2749, 0.177, 0.4323], ["Si", 0.222, 0.8678, 0.8561], ["O", 0.8403, 0.3364, 0.7386], ["O", 0.6531, 0.9802, 0.417], ["O", 0.5781, 0.4958, 0.2277], ["O", 0.5395, 0.6541, 0.6376], ["Si", 0.2212, 0.2975, 0.2457], ["N", 0.2973, 0.2022, 0.8349], ["Si", 0.4614, 0.4382, 0.1894], ["N", 0.2852, 0.4258, 0.5055], ["Si", 0.1883, 0.4802, 0.7998], ["O", 0.2229, 0.1954, 0.7412], ["N", 0.811, 0.1271, 0.8034], ["Si", 0.5128, 0.0748, 0.7035], ["O", 0.736, 0.4935, 0.7262], ["O", 0.5854, 0.235, 0.7058], ["Si", 0.7385, 0.3632, 0.7062], ["Si", 0.4483, 0.7856, 0.5738], ["O", 0.2922, 0.0222, 0.5013], ["O", 0.4693, 0.696, 0.8906], ["Si", 0.7337, 0.6837, 0.5387], ["O", 0.8596, 0.2986, 0.5852], ["Si", 0.5693, 0.0021, 0.4584], ["O", 0.2903, 0.0074, 0.8869], ["N", 0.0568, 0.7911, 0.8503], ["O", 0.3036, 0.6243, 0.8197], ["N", 0.0796, 0.1804, 0.2171], ["Si", 0.3518, 0.7564, 0.4187], ["Si", 0.1347, 0.2009, 0.6982], ["Si", 0.2723, 0.2772, 0.3924], ["O", 0.324, 0.5933, 0.6974], ["N", 0.1113, 0.4952, 0.7496], ["O", 0.6514, 0.0009, 0.5038], ["Si", 0.0348, 0.6389, 0.6405], ["Si", 0.0996, 0.6137, 0.3528], ["O", 0.2604, 0.3918, 0.7946], ["N", 0.0254, 0.3823, 0.8243], ["N", 0.7604, 0.9262, 0.7607], ["O", 0.7217, 0.224, 0.2896], ["O", 0.3686, 0.6454, 0.448], ["O", 0.8433, 0.3187, 0.4391], ["Si", 0.9092, 0.0768, 0.7687], ["O", 0.8598, 0.6681, 0.5198], ["Si", 0.1413, 0.2842, 0.5229], ["N", 0.7497, 0.7049, 0.2849], ["Si", 0.72, 0.9415, 0.5384], ["Si", 0.0765, 0.3218, 0.3342], ["O", 0.7518, 0.6143, 0.3829], ["O", 0.1731, 0.3545, 0.2886], ["O", 0.9565, 0.6679, 0.682], ["O", 0.395, 0.765, 0.6306], ["Si", 0.7874, 0.7614, 0.337], ["O", 0.8094, 0.075, 0.2473], ["N", 0.5767, 0.5398, 0.5294], ["O", 0.2957, 0.7879, 0.8787], ["N", 0.3682, 0.875, 0.5624], ["N", 0.4938, 0.2757, 0.903], ["O", 0.324, 0.424, 0.2118], ["Si", 0.8054, 0.4051, 0.5958], ["N", 0.0933, 0.2748, 0.58], ["Si", 0.7069, 0.7436, 0.6398], ["N", 0.2021, 0.0129, 0.3138], ["O", 0.8482, 0.0635, 0.5626], ["Si", 0.9333, 0.2275, 0.5626], ["Si", 0.9809, 0.3898, 0.4701], ["O", 0.1264, 0.2549, 0.3741], ["Si", 0.9515, 0.2162, 0.8384], ["N", 0.9121, 0.5323, 0.8033], ["Si", 0.6917, 0.2975, 0.4349], ["O", 0.1866, 0.1683, 0.6483], ["Si", 0.5966, 0.3944, 0.5188], ["Si", 0.2098, 0.2299, 0.7965], ["Si", 0.7196, 0.5644, 0.2588], ["N", 0.7482, 0.7185, 0.6953], ["O", 0.7056, 0.8185, 0.3659], ["N", 0.9913, 0.2778, 0.5057], ["O", 0.9766, 0.1121, 0.7162], ["N", 0.9553, 0.823, 0.3557], ["Si", 0.3912, 0.1555, 0.863], ["O", 0.9375, 0.1912, 0.8946], ["Si", 0.969, 0.6919, 0.8086], ["O", 0.7432, 0.8222, 0.517], ["O", 0.9217, 0.2082, 0.3255], ["Si", 0.6616, 0.9859, 0.7876], ["O", 0.3121, 0.2313, 0.2591], ["O", 0.4081, 0.6433, 0.5521], ["Si", 0.2062, 0.3078, 0.6223], ["O", 0.4372, 0.2799, 0.5092], ["O", 0.8283, 0.5753, 0.2192], ["Si", 0.4536, 0.698, 0.6712], ["N", 0.1588, 0.3501, 0.6746], ["N", 0.6813, 0.3784, 0.5615], ["O", 0.769, 0.7173, 0.5943], ["Si", 0.6332, 0.2771, 0.3157], ["N", 0.0375, 0.1463, 0.8087], ["O", 0.6656, 0.9967, 0.3253], ["O", 0.9746, 0.5191, 0.4924], ["O", 0.1647, 0.7858, 0.627], ["N", 0.7034, 0.4483, 0.302], ["Si", 0.297, 0.1616, 0.4883], ["Si", 0.1019, 0.8585, 0.3236], ["Si", 0.1626, 0.491, 0.6949], ["Si", 0.8386, 0.653, 0.7176], ["O", 0.4991, 0.1309, 0.8313], ["Si", 0.9874, 0.6655, 0.4964], ["O", 0.9836, 0.7312, 0.445], ["Si", 0.4137, 0.5028, 0.5467], ["Si", 0.7575, 0.4839, 0.3574], ["O", 0.1661, 0.1584, 0.5121], ["N", 0.5269, 0.8982, 0.8264], ["O", 0.3509, 0.4081, 0.5946], ["O", 0.455, 0.8002, 0.3736], ["Si", 0.9207, 0.7019, 0.3953], ["N", 0.4119, 0.9928, 0.6617], ["Si", 0.4011, 0.7515, 0.8531], ["O", 0.9099, 0.7401, 0.7654], ["O", 0.7811, 0.3837, 0.6524], ["O", 0.4795, 0.1757, 0.3027], ["N", 0.5513, 0.0211, 0.7529], ["O", 0.085, 0.4679, 0.3436], ["Si", 0.2772, 0.4851, 0.4518], ["O", 0.121, 0.4444, 0.4401], ["Si", 0.6187, 0.8958, 0.369], ["Si", 0.4571, 0.9926, 0.8035], ["O", 0.6686, 0.4035, 0.4659], ["O", 0.1419, 0.7655, 0.5119], ["H", 0.0407, 0.2164, 0.193], ["H", 0.9027, 0.0989, 0.2409], ["H", 0.0856, 0.1032, 0.2023], ["H", 0.9195, 0.6119, 0.2302], ["H", 0.9396, 0.1128, 0.9054], ["H", 0.5521, 0.7645, 0.9042], ["H", 0.5938, 0.3118, 0.8987], ["H", 0.4768, 0.3536, 0.9067]]}, "definitions": "The barrier for holes is the channel's valence edge less the insulator's, and that for electrons is the insulator's conduction edge less the channel's. By our own rule, the glass's valence edge passes over one filled level for every 20 anions, which in oxides usually puts it 0.2 to 0.7 eV under the highest, and with nitrogen can put it further. Its conduction edge passes over up to as many empty levels that are spread over fewer than ten atoms.", "run_times": ["r²SCAN and HSE06 on the channel in our DFT code, 2 runs (3 to 12 atoms): 10 to 58 s each on 16 vCPUs (AMD EPYC).", "melt, quench and vibrations of the glass with PET-MAD, 6 runs (118 atoms): 2,823 to 2,901 s each on 4 vCPUs (AMD EPYC).", "r²SCAN relaxation of the glass in our DFT code, 6 runs (118 atoms): 81 to 374 s each on 16 vCPUs (AMD EPYC, Intel Xeon).", "levels of the glass in our DFT code, once with HSE06 and twice with dielectric-dependent PBE0, 6 runs (118 atoms): 159 to 203 s each on 16 vCPUs (AMD EPYC).", "melt and quench of the film with PET-MAD, 16 runs (154 atoms): 1,053 to 3,859 s each on 4 vCPUs (AMD EPYC, Intel Xeon).", "relaxation of the sheet on the film with PET-MAD and D3, 16 runs (190 atoms): 431 to 784 s each on 4 vCPUs (AMD EPYC, Intel Xeon).", "r²SCAN+rVV10 relaxation of the stack in our DFT code, 16 runs (190 atoms): 70 to 214 s each on 16 vCPUs (AMD EPYC, Intel Xeon)."]}